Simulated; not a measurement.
{"formula": "ZnSe", "space_group": "P6_3mc", "property": "Raman spectrum", "method": {"name": "harmonic modes at Γ, from force constants, Born charges and Raman tensors by perturbation theory in r²SCAN, with Placzek's formula for a powder's areas at 532 nm and 300 K, off resonance", "program": "The DFT code, with our own scripts for the modes, their symmetries and their areas", "known_error": "In our tests on 40 insulators, half of 110 measured Raman lines were met within 1.4%, and nine in ten within 7%; the line of largest area was the one that is measured strongest in 8 of 10 crystals (whose spectra we took from memory), and no efficiency was set against a measured one."}, "notes": ["Strongest means of largest area. Widths aren't calculated, and a narrow line may stand taller.", "Only a few kinds of bond are examined in naming a mode's motion, so it may also stretch others.", "Stability away from Γ wasn't calculated.", "The remaining notes are on the crystal's structure and ground state.", "A crystal with this formula and space group has been made, but this one began from another, predicted structure, and needn't have the same arrangement of atoms.", "The gap in r²SCAN is typically 20 to 30% too narrow, by our tests."], "caution": "Some of these results are doubtful; see the notes after them.", "values": {"lines_allowed_by_symmetry": 10, "strongest_line_cm-1": 213, "strongest_line_percent_of_area": 29, "strongest_line_efficiency_1e-9_per_cm_per_sr": 7.9, "total_efficiency_1e-9_per_cm_per_sr": 27, "lines": [{"frequency_cm-1": 44, "symmetry": "E2", "area_percent_of_strongest": null, "kinetic_energy_and_motion": "Se 51%, Zn 49%"}, {"frequency_cm-1": 45, "symmetry": "E2", "area_percent_of_strongest": null, "kinetic_energy_and_motion": "Se 51%, Zn 49%"}, {"frequency_cm-1": 55, "symmetry": "E1", "area_percent_of_strongest": 13, "kinetic_energy_and_motion": "Zn 52%, Se 48%"}, {"frequency_cm-1": 173, "symmetry": "A1", "area_percent_of_strongest": 4, "kinetic_energy_and_motion": "Zn 65%, Se 35%"}, {"frequency_cm-1": 202, "symmetry": "E2", "area_percent_of_strongest": 96, "kinetic_energy_and_motion": "Zn 51%, Se 49%; stretches Zn–Se"}, {"frequency_cm-1": 203, "symmetry": "A1", "area_percent_of_strongest": 49, "kinetic_energy_and_motion": "Zn 54%, Se 46%; stretches Zn–Se"}, {"frequency_cm-1": 204, "symmetry": "E1", "area_percent_of_strongest": 23, "kinetic_energy_and_motion": "Se 50%, Zn 50%; stretches Zn–Se"}, {"frequency_cm-1": 205, "symmetry": "E1", "area_percent_of_strongest": 56, "kinetic_energy_and_motion": "Zn 53%, Se 47%; stretches Zn–Se"}, {"frequency_cm-1": 205, "symmetry": "E2", "area_percent_of_strongest": 2, "kinetic_energy_and_motion": "Zn 51%, Se 49%; stretches Zn–Se"}, {"frequency_cm-1": 213, "symmetry": "A1", "area_percent_of_strongest": 100, "kinetic_energy_and_motion": "Se 64%, Zn 36%; stretches Zn–Se"}], "optical_modes_by_where_symmetry_allows_them": {"Raman": "4E2", "Raman and infrared": "3A1 + 3E1", "neither Raman nor infrared": "4B1"}, "mean_electronic_permittivity": 6.35}, "measured": ["Measured on ZnSe (F-43m): electronic permittivity 5.9.", "Measured on ZnSe (cubic, F-43m): electronic permittivity 5.9.", "Measured on ZnSe (zincblende, F-43m): electronic permittivity 6.1."], "structure": {"cell": {"a": 4.004, "c": 13.112}, "sites": [["Zn", "2a", 0, 0, 0], ["Zn", "2b", "1/3", "2/3", 0.2498], ["Se", "2a", 0, 0, 0.187], ["Se", "2b", "1/3", "2/3", 0.4374]], "relaxed_in": "r²SCAN", "starting_structure": "a calculated one from the Alexandria database"}, "ground_state": {"method": "r²SCAN", "program": "dft", "energy_above_hull_meV_per_atom": 0, "magnetic_order": "none"}, "notes_on_the_results": {"notes": ["Its lines under 50 cm⁻¹ aren't counted among the strongest, in the shares or in the efficiencies. They lie close to the laser's own line, and their areas go nearly as the inverse square of an unsure frequency. As calculated, and in percent of the strongest line above 50 cm⁻¹, those areas are 6 at 44 and 54 at 45 cm⁻¹.", "The line at 202 cm⁻¹ is 96% as strong as the strongest, so a small error could make them change places.", "In the vibration at 213 cm⁻¹, with the largest move of an atom taken as 0.1 Å, the first-order changes of length include −0.14 to +0.19 Å for Zn–Se (2.45 to 2.46 Å long).", "For the three strongest lines above 50 cm⁻¹, the sites with at least 15% of the kinetic energy are: Se1 (39%), Se2 (25%) and Zn1 (23%) in the A1 line at 213 cm⁻¹; Zn1 (28%), Se1 (25%), Se2 (24%) and Zn2 (23%) in the E2 line at 202 cm⁻¹; Zn2 (47%) and Se1 (43%) in the E1 line at 205 cm⁻¹. An element's sites are numbered in the structure's order.", "With a least direct gap of only 1.89 eV in r²SCAN, the Raman strengths are rough, and in our test a gap of 1.2 eV gave ZnO the wrong strongest line. They grow fast as a gap narrows, so any error in the gap shows in them, and a laser of 2.33 eV that is near the real gap, or above it, gives other strengths, by resonance.", "Polar modes are given at their transverse frequencies, with only the Raman area that is scattered within about 15 cm⁻¹ of those. Their longitudinal and oblique waves scatter at other frequencies, up to 249 cm⁻¹, and are left out of the lines, the total and the shares."]}, "run_times": {"this_property": ["r²SCAN DFPT Γ-point phonons, permittivity and Born charges with their ground state (8 atoms, 98 k-points, 300-point k-mesh for the density and further k-points of its own for the field's response): 38 s on 16 vCPUs (AMD EPYC).", "r²SCAN DFPT Raman tensors and χ⁽²⁾ with their ground state (8 atoms, 72 k-points, 576-point k-mesh for the density and further k-points of its own for the field's response): 6.0 min on 16 vCPUs (Intel Xeon).", "Together these used 1.8 vCPU-hours."]}}